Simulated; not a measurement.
{"formula": "Sc2RhPt3Si4", "space_group": "P-4m2", "property": "electric field gradients and quadrupole couplings", "method": {"name": "r²SCAN", "program": "our DFT code", "known_error": "In our tests on 74 crystals, 83 quadrupole couplings of various elements lay typically 10% from the measured ones, and within 25% four times in five, though small ones can be far off."}, "notes": ["The gradients are for atoms at rest. Vzz is the tensor's principal value of largest size. A coupling is the size of eQVzz/h, for the isotope's tabulated quadrupole moment Q (Stone, IAEA, INDC(NDS)-0833, 2021). A site's number counts its element's sites in the structure's order. The gradients are calculated with harder PAW data than usual, which can change the gradients at elements other than Pt by about a tenth.", "Spin–orbit coupling is left out, which can move the gradients at and beside Pt. In our tests it moved some heavy elements' by next to nothing, and Bi's in Bi₂Se₃ by over half."], "caution": "Some of these results are doubtful; see the notes after them.", "values": {"sites": {"Sc": {"Vzz_1e21_V_per_m2": 1.9, "asymmetry": 0.12, "isotope": "45Sc", "quadrupole_coupling_size_MHz": 10.1, "highest_NQR_line_MHz": 2.16}, "Rh": {"Vzz_1e21_V_per_m2": -3.17, "asymmetry": 0.0}, "Si1": {"Vzz_1e21_V_per_m2": -1.74, "asymmetry": 0.0}, "Si2": {"Vzz_1e21_V_per_m2": -1.74, "asymmetry": 0.0}, "Si3": {"Vzz_1e21_V_per_m2": -1.86, "asymmetry": 0.38}}}, "structure": {"cell": {"a": 3.94, "c": 10.295}, "sites": [["Sc", "2g", 0, 0.5, 0.2392], ["Rh", "1a", 0, 0, 0], ["Pt", "1b", 0.5, 0.5, 0], ["Pt", "2g", 0, 0.5, 0.6359], ["Si", "1c", 0.5, 0.5, 0.5], ["Si", "1d", 0, 0, 0.5], ["Si", "2g", 0, 0.5, 0.8635]], "relaxed_in": "r²SCAN", "starting_structure": "a calculated one from the Alexandria database"}, "ground_state": {"method": "r²SCAN", "program": "our DFT code", "energy_above_hull_meV_per_atom": 34, "magnetic_order": "none"}, "notes_on_the_results": {"notes": ["At Pt1, a coarser mesh of k-points changes the gradient by 25%.", "By Löwdin's projections, Pt1's d orbitals hold 8.92 electrons, and dxy + dx²−y² − (dxz + dyz)/2 − dz² is −0.06, with z along the axis of Vzz; Pt2's d orbitals hold 8.96 electrons, and dxy + dx²−y² − (dxz + dyz)/2 − dz² is +0.01, with z along the axis of Vzz. These counts move charge from anions to cations, so they compare only between sites with like neighbours, and to about 0.03 electron. A positive imbalance makes Vzz more positive, but uneven p orbitals, which aren't counted, often outweigh it.", "The gradient at Pt1 and Pt2 is what is left of large parts that cancel. In our repeats of gradients over 0.3 × 10²¹ V/m² that passed our other checks, our DFT code's and VASP's sizes differed by over a quarter at 3 of 36 sites of Pd and 12 of 55 of Pt.", "At Sc, Rh, Si1, Si2 and Si3, a coarser mesh of k-points may change the gradient by up to a quarter, or by 0.04 × 10²¹ V/m² where it is small."]}, "run_times": {"this_property": ["Our DFT code, r²SCAN single point with electric field gradients (10 atoms, 2,420 k-points, 800 eV cutoff): 46 s on 16 vCPUs (AMD EPYC).", "Our DFT code, r²SCAN single point with electric field gradients (10 atoms, 1,152 k-points, 800 eV cutoff): 1.9 min on 4 vCPUs (AMD EPYC).", "Our DFT code, r²SCAN single point (10 atoms, 588 k-points): 30 s on 4 vCPUs (AMD EPYC).", "Together these used 22 vCPU-minutes."]}}